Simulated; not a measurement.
{"formula": "Pm2O3", "space_group": "Ia-3", "property": "band gap under pressure", "method": {"name": "r²SCAN, from cells of slightly less and more volume with the shape and atoms relaxed, at 0 K", "program": "our DFT code", "known_error": "In our tests of r²SCAN on nine mostly stiff crystals without moments, the gap's dE/d ln V was on average 1.0 eV from the measured one and its dE/dP 7 meV per GPa, though a soft crystal's error per GPa can be many times that; none of those tests used our PAW files with 4f in the core."}, "notes": ["With 4f held in the core, the band edges are those of the other electrons, and the real crystal may have a 4f level between them.", "The remaining notes are on the crystal's structure and ground state.", "Pm is calculated as trivalent, with its 4f electrons held in the core, so their moment and levels are left out. Its PAW file is pslibrary's, regenerated with an added f projector that was set by agreement with VASP.", "The gap in r²SCAN is usually too narrow, but the 4f levels that are left out, above all Pr's and Tb's, can really lie inside a wide gap, and make the real one narrower still."], "values": {"gap_slope_with_pressure_meV_per_GPa": 24.7, "gap_slope_with_log_volume_eV": -3.4, "least_direct_gap_slope_with_log_volume_eV": -3.71, "hydrostatic_bulk_modulus_GPa": 137}, "structure": {"cell": {"a": 11.032}, "sites": [["Pm", "8a", 0, 0, 0], ["Pm", "24d", 0.2811, 0, 0.25], ["O", "48e", 0.1001, 0.1407, 0.6288]], "relaxed_in": "r²SCAN", "starting_structure": "a calculated one from the Materials Project"}, "ground_state": {"method": "r²SCAN", "program": "our DFT code", "energy_above_hull_meV_per_atom": 0, "band_gap_eV": 4.22, "magnetic_order_without_4f_moments": "none"}, "notes_on_the_results": {"notes": ["With 2% less and more volume (steps of 0.02 in ln V), and the shape and atoms relaxed, the pressure changes by +2.87 and −2.62 GPa, which is a bulk modulus of 137 GPa.", "The r²SCAN gap changes by +69 meV when squeezed and by −67 meV when stretched, so dE/d ln V is −3.40 eV and dE/dP is 24.7 meV per GPa.", "The least direct gap changes by +75 meV when squeezed and by −73 meV when stretched, so its dE/d ln V is −3.71 eV and its dE/dP is 27.0 meV per GPa."]}, "run_times": {"this_property": ["Our DFT code, r²SCAN relaxation in a fixed cell, 3 runs (40 atoms, 4×4×4 k-mesh): from 24 s (3 steps) to 29 s (4 steps) on 16 vCPUs (AMD EPYC), summing to 81 s.", "Our DFT code, r²SCAN single point with band energies, 3 runs (40 atoms, 3×3×3 k-mesh, bands at 19 k-points): 11 to 16 s each on 16 vCPUs (AMD EPYC), summing to 42 s.", "Together these used 33 vCPU-minutes."]}}